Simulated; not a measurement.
{"material": "amorphous Ge₄₆Si₁₇Se₃₇", "nominal_atomic_percent": {"Ge": 46.0, "Se": 37.0, "Si": 17.0}, "how_its_cells_were_made": "A learned potential (a NEP) cooled 6 melts of about 100 atoms (starting temperature 1200 K) at 0.7 K/ps, under 0.3 GPa, and another, PET-MAD, annealed them. VASP, in r²SCAN+rVV10 without spin, then relaxed each glass's atoms and volume at 0 K. The melts were cooled under a load, which was chosen to bring six trial glasses near their measured densities. So fast a quench leaves more disorder than a real glass has, and the composition may really crystallise or unmix.", "cell": "Number 1 of 6. One cell's values scatter about the glass's.", "atoms_in_the_cell": {"Ge": 46, "Se": 37, "Si": 17}, "structure": {"method": "A learned potential's quench, last relaxed in r²SCAN+rVV10 by our DFT code.", "cubic_cell_side_angstrom": 13.642, "positions_angstrom": {"Ge": [[1.1, 11.92, 13.59], [13.61, 9.58, 6.45], [12.96, 7.41, 9.96], [4.76, 4.91, 10.3], [4.77, 11.07, 12.2], [1.63, 6.87, 10.31], [11.18, 12.29, 13.36], [5.35, 9.28, 10.48], [6.55, 6.56, 7.03], [4.72, 2.29, 0.89], [0.28, 13.13, 8.67], [0.93, 5.58, 5.52], [10.95, 10.77, 9.74], [7.97, 5.3, 5.36], [1.19, 11.02, 9.54], [13.49, 2.02, 12.05], [13.13, 0.13, 13.62], [4.81, 4.51, 6.6], [6.66, 5.2, 3.28], [0.71, 0.79, 6.57], [7.79, 9.23, 10.8], [11.99, 10.76, 4.96], [2.07, 3.27, 9.1], [5.01, 13.53, 13.54], [10.66, 7.64, 7.32], [12.58, 13.15, 5.27], [4.71, 1.65, 3.26], [2.42, 11.65, 11.57], [5.13, 7.11, 9.17], [6.78, 5.11, 11.6], [8.44, 6.85, 10.83], [6.25, 8.79, 5.65], [5.78, 3.33, 4.67], [1.16, 1.23, 10.14], [6.98, 1.67, 6.04], [12.92, 9.57, 8.86], [8.95, 3.17, 6.19], [0.33, 4.39, 7.65], [3.18, 6.3, 6.23], [1.15, 3.96, 12.88], [13.29, 0.83, 2.35], [10.87, 10.11, 12.1], [11.49, 3.13, 5.12], [2.9, 7.64, 8.32], [0.09, 7.94, 13.52], [11.57, 13.08, 9.31]], "Se": [[4.3, 7.63, 4.6], [6.11, 5.79, 0.15], [8.73, 6.43, 8.44], [2.65, 5.69, 1.77], [12.51, 2.47, 7.27], [4.96, 9.72, 0.55], [9.77, 10.06, 5.57], [9.31, 13.5, 12.52], [1.96, 9.36, 2.71], [8.89, 3.34, 8.6], [0.49, 12.54, 3.46], [7.36, 8.45, 3.35], [13.29, 7.57, 5.18], [7.54, 13.24, 5.0], [4.71, 11.31, 4.06], [7.71, 2.99, 12.19], [3.99, 0.03, 6.97], [2.07, 10.66, 6.08], [11.39, 2.87, 11.32], [10.24, 6.24, 12.35], [3.11, 0.33, 11.17], [8.62, 9.95, 12.89], [10.9, 8.38, 2.2], [12.39, 5.13, 2.1], [10.12, 6.44, 5.09], [5.03, 10.79, 8.56], [8.23, 3.49, 2.26], [11.23, 1.06, 3.77], [12.04, 5.58, 8.68], [2.62, 1.73, 4.47], [10.46, 11.97, 1.96], [2.95, 12.83, 1.34], [6.88, 12.98, 1.4], [8.78, 10.27, 8.9], [2.06, 8.35, 12.15], [10.06, 13.57, 7.46], [6.82, 0.19, 9.61]], "Si": [[5.55, 1.21, 7.97], [2.89, 10.05, 8.15], [11.82, 7.87, 12.04], [4.47, 3.25, 8.57], [5.91, 13.2, 3.43], [6.77, 3.61, 0.55], [2.43, 4.74, 10.98], [0.3, 9.98, 1.24], [2.57, 3.44, 1.08], [3.7, 10.75, 2.11], [0.57, 5.75, 0.78], [1.24, 2.58, 2.87], [13.47, 4.15, 3.87], [10.38, 0.89, 10.81], [12.0, 10.38, 2.57], [9.48, 8.42, 3.98], [8.84, 1.11, 9.06]]}}, "density": {"method": "The volume that VASP's r²SCAN+rVV10 gave after the learned potential's quench.", "known_error": "It was about 4% under the measured density in 32 chalcogenide glasses and films.", "g_per_cm3": 4.41}, "thermal_conductivity": {"method": "Calculated by the harmonic theory of Allen and Feldman, in r²SCAN+rVV10 without spin, by our plane-wave PAW DFT code. That relaxed the cell's atoms again at its volume, to 0.003 eV/Å, and found its force constants by perturbation theory, at 300 eV and Γ. They were interpolated to 4×4×4 wavevectors. The long-ranged forces of the Born charges are left out in this cell, where the filled and empty levels at that k-point, which may be a defect's, lie within 0.5 eV, and the levels there are smeared by 0.05 eV. A mode's diffusivity sums its couplings to the others by the heat flux, and we gave that sum's delta function a Gaussian's standard deviation of 0.54 meV, which is four spacings of the lower half of the modes. The modes have Bose–Einstein statistics, and the structure is frozen at every temperature. Anharmonicity, the long free paths of sound waves, any electrons' heat and a film's interfaces are left out.", "known_error": "It usually reads low, and it failed its check on changes. For about 35 chalcogenide glasses and films at room temperature, it gave a median of about 0.75 of the measured value, and 0.6 to 1.15 for eight in ten. Most bulk selenides read about 0.7, as did Ge₂Sb₂Te₅, the best-measured film, while one laboratory's films and two Te-rich glasses mostly read high. It followed the changes among bulk Ge–Ga–Se glasses, but among like tellurides it did worse than assuming none. Other temperatures are unchecked, and many such glasses soften or crystallise below 600 K.", "at_300_k_w_per_m_k": 0.227, "along_x_y_and_z_at_300_k_w_per_m_k": [0.208, 0.242, 0.233], "by_temperature_w_per_m_k": {"100 K": 0.194, "150 K": 0.213, "200 K": 0.221, "250 K": 0.225, "300 K": 0.227, "400 K": 0.23, "500 K": 0.231, "600 K": 0.232}}, "run_times": ["r²SCAN+rVV10 relaxation, perturbation theory and Allen–Feldman sums in our DFT code (100 atoms): 761 s on 16 vCPUs (AMD EPYC)."]}